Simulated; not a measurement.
{"formula": "Ag3CrF7", "space_group": "Cmmm", "property": "band gap", "method": {"name": "HSE06, without phonons or spin–orbit coupling", "program": "dft", "known_error": "In our tests HSE06 and r²SCAN disagreed on which magnets are half-metals, as on Co₂MnSi and Co₂FeSi, and we have no test of one spin's gap against measurement."}, "notes": ["HSE06 exaggerates a metal's splitting of the spins, and can make a half-metal of one that really has no such gap, or no moments.", "The calculation keeps the crystal's symmetry, so it could miss a gap that needs orbitals or charges to order, or atoms to pair.", "The remaining notes are on the crystal's structure and ground state.", "r²SCAN+U can choose the wrong magnetic order, or give one to a crystal that really has none."], "caution": "The crystal's structure or ground state is in some doubt; see the notes after the results.", "structure": {"cell": {"a": 7.428, "b": 10.723, "c": 3.857}, "sites": [["Ag", "2a", 0, 0, 0], ["Ag", "4f", 0.25, 0.25, 0.5], ["Cr", "2b", 0.5, 0, 0], ["F", "2c", 0.5, 0, 0.5], ["F", "4j", 0, 0.1434, 0.5], ["F", "8p", 0.1831, 0.3769, 0]], "relaxed_in": "r²SCAN+U (U = 1 eV on Cr)", "starting_structure": "a guess, made by putting other elements into another crystal's structure, and relaxing or resizing it with learned potentials"}, "values": {"band_gap_eV": 0.0, "gap_of_one_spin_eV": 3.85, "sizes_of_the_largest_moments_within_atomic_spheres_μB": {"Cr": 2.4, "Ag": 0.32, "F": 0.12}}, "ground_state": {"method": "r²SCAN+U", "program": "dft", "energy_above_hull_meV_per_atom": 0, "band_gap_eV": 0.0, "magnetic_order": "ferrimagnetic"}, "notes_on_the_results": {"notes": ["It is a half-metal in HSE06: the minority spin has a gap of 3.85 eV, with the Fermi level about 0.8 eV above the gap's lower edge.", "In r²SCAN+U it is a half-metal too.", "The remaining notes are on the crystal's structure and ground state.", "The ground state's Fermi level lies about 0.4 eV below a gap of about 1.6 eV, with 1 hole between them for every 11 atoms.", "The crystal comes out as a metal with its U, which suits insulators: a U favours moments, and an order of charges or orbitals that would open a gap can be missed."]}, "run_times": {"this_property": ["HSE06 single point with band energies, 2 runs (11 atoms, 96 k-points, bands at 5 k-points, spin-polarised): 42 to 52 s each on 16 vCPUs (AMD EPYC).", "PBEsol+U single point, 2 runs (11 atoms, 16 k-points, spin-polarised): 5 to 6 s each on 4 vCPUs (AMD EPYC).", "PBEsol+U search for the lowest filling of the orbitals (11 atoms, 16 k-points, spin-polarised, light settings): 9 s on 4 vCPUs (AMD EPYC).", "Together these used 26 vCPU-minutes."]}}